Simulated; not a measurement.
{"formula": "IrGa3", "space_group": "P4_2/mnm", "property": "surface energy and band edges", "of": {"face": "(1 0 0)", "terminations": ["2 Ga, with 2 Ga at 0.90 Å and Ir at 1.04 Å beneath it as cut", "2 Ga, with Ir at 0.15 Å beneath it as cut"]}, "method": {"name": "r²SCAN on a slab, with HSE06 for the band edges that are marked so", "program": "dft", "known_error": "In our tests on ten faces, ionisation energies were on average 0.4 eV off in HSE06 and 0.8 in r²SCAN, and up to 1.1 and 1.7 too low (MgO), and seven faces' affinities 0.3 and 0.4 eV off on average, and up to 0.9 and 1.2; the surface energy is untested."}, "notes": ["The band edges given are the crystal's own.", "The surface stress is rough: in our test on one face of a metal, it went from 0.8 to 1.9 N/m with the mesh and the thickness.", "The cut breaks 23.2 Ga–Ga (2.54 to 3.05 Å), 13.9 Ir–Ga (2.45 to 2.59 Å) and 2.3 Ir–Ir (2.96 Å) bonds per nm², for the two new faces together.", "The slab's two sides differ, so its energy and stress are their means, and any pair of numbers is in the order of the terminations.", "The slab is bare and stoichiometric. A learned potential (PET-OMat) chose its cut and starting positions, from which r²SCAN relaxed it, with its middle held. A reconstruction may have been missed.", "The remaining notes are on the crystal's structure and ground state.", "In an intermetallic compound, boride, carbide or silicide of a transition metal, the gap in r²SCAN can be too wide as well as too narrow.", "With spin–orbit coupling a gap in r²SCAN is usually too narrow, so it needn't be nearer the real one than the gap without."], "caution": "Some of these results are doubtful; see the notes after them.", "structure": {"cell": {"a": 6.519, "c": 6.61}, "sites": [["Ir", "4f", 0.1603, 0.1603, 0], ["Ga", "4c", 0, 0.5, 0], ["Ga", "8j", 0.3623, 0.3623, 0.2414]], "relaxed_in": "r²SCAN", "starting_structure": "a calculated one from the Materials Project", "slab": {"atoms": 48, "thickness_A": 19.6, "surface_cell": {"a": 6.52, "b": 6.61, "gamma": 90.0}}}, "values": {"mean_surface_energy_J_per_m2": 1.02, "ionisation_energy_eV": [4.51, 4.31], "electron_affinity_eV": [4.32, 4.13], "ionisation_energy_hse06_eV": [4.47, 4.22], "electron_affinity_hse06_eV": [4.31, 4.05], "work_function_eV": [4.44, 4.24], "mean_tensile_surface_stress_averaged_over_directions_N_per_m": 0.8, "outer_atoms_move_out_from_slab_middle_A": [{"Ga": {"least": -0.18, "greatest": 0.66}}, {"Ga": -0.13}]}, "ground_state": {"method": "r²SCAN", "program": "dft", "energy_above_hull_meV_per_atom": 31, "magnetic_order": "none"}, "notes_on_the_results": {"notes": ["Relaxing moves Ga atoms by up to 2.4 Å, so the values are of a face that has rearranged, and may no longer end as it was cut.", "The slab has no gap, because its faces have states of their own or charge passes between them. Moments or a larger reconstruction could open a gap and lower the energy.", "The band edges in HSE06 rest on its gap for the crystal, of 0.17 eV. In our tests on eight semiconductors of Ru or Ir, HSE06's gaps were 0.3 eV wider than measured on average, and r²SCAN's were the nearer in six.", "HSE06 was run on a mesh that is coarse for a slab with no gap, so its band edges are less sure.", "The values leave out spin–orbit coupling, which takes the crystal's gap from 0.19 to 0.00 eV, and can move both band edges. If it inverts the bands, the real face may have states that cross the gap.", "Another cut of this face gives 0.98 J/m².", "The remaining notes are on the crystal's structure and ground state.", "Another structure of this formula, one built by analogy with a form of IrIn₃, in space group Pnma, lies 23 meV per atom below the crystal.", "Spin–orbit coupling takes the ground state's density of states at the Fermi level from 0.00 to 0.03 per eV per atom."]}, "run_times": {"this_property": ["The learned potential PET-OMat, first guess at the structure, which DFT may not use (16 atoms): 9 s on 4 vCPUs (AMD EPYC).", "The learned potential PET-OMat, screening and relaxations of candidate slabs, 3 runs (at most 128 atoms): from 73 s (1 face) to 15 min (13 faces) on 16 vCPUs, summing to 18 min.", "r²SCAN relaxation in a fixed cell, 14 runs (cell with vacuum): from 35 s (32 atoms, 16 k-points, 7 steps) to 3.1 min (64 atoms, 8 k-points, 16 steps) on 16 vCPUs, summing to 28 min.", "r²SCAN single point, 23 runs: from 14 s (16 atoms, 810 k-points) to 2.8 min (80 atoms, 36 k-points, cell with vacuum) on 16 vCPUs, summing to 25 min.", "r²SCAN single point, 3 runs (16 atoms): from 20 s (150 k-points) to 43 s (144 k-points) on 4 vCPUs (AMD EPYC), summing to 89 s.", "HSE06 single point with band energies, 3 runs (16 atoms, 54 k-points): from 42 s to 44 s (both of those: bands at 3 k-points) on 16 vCPUs (AMD EPYC), summing to 2.2 min.", "r²SCAN single point with band energies, 2 runs (16 atoms, bands at 1 k-point): 12 s (54 k-points) and 14 s (5×5×5 k-mesh) on 4 vCPUs (AMD EPYC).", "r²SCAN single point with band energies, 3 runs (cell with vacuum): from 2.5 min (48 atoms, 81 k-points, bands at 13 k-points) to 3.7 min (96 atoms, 15 k-points, bands at 14 k-points) on 16 vCPUs (AMD EPYC), summing to 9.9 min.", "HSE06 single point, 5 runs (cell with vacuum): from 2.7 min (32 atoms, 16 k-points) to 8.0 min (64 atoms, 6 k-points) on 16 vCPUs (AMD EPYC), summing to 24 min.", "Together these used 29 vCPU-hours.", "These runs were for 5 cuts of its faces together."]}}